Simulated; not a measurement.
{"step": "CCHCHCHCHO* + O* → CCHCHCHCO* + OH*", "face": "Ni(111)", "about": "Part of a network of reactions for the thermal atomic layer deposition of Ni on itself. The slab was cut from the crystal at rev-vdW-DF2's lattice (a = 3.497 Å), and is 6.1 Å thick, with its lowest 50% of atoms held. It's a magnet in rev-vdW-DF2, with up to 0.7 μB on an atom, and the learned potentials that proposed its structures take no spin. In rev-vdW-DF2's tests of this slab with Cl, CO and an adatom, a finer k-mesh than the energies' moved an energy of adsorption by up to 0.01 eV (0.8%), a wider cell (where the site was the same) by 0.007 eV (0.4%), and more held layers by 0.01 eV (0.6%), where the percentages are of those energies' mean size. r²SCAN+rVV10 makes the clean slab a stronger magnet than rev-vdW-DF2 does (0.81 μB an atom against 0.65), and can stand apart on it: counted from CH₄ and H₂, it puts a C atom 0.48 eV higher, against at most 0.13 on the pure metals without spin.", "method": "Plane-wave PAW DFT in our DFT code. rev-vdW-DF2 made the structures and vibrations, from starts that learned potentials proposed, and r²SCAN+rVV10, optB88-vdW and RPBE are single points on those structures. optB88-vdW is close kin to rev-vdW-DF2, so their agreement shows little, and RPBE has no dispersion, so it binds large fragments too weakly. A star marks what is adsorbed. Each fragment is alone in its cell on a clean face, where a film that grows is crowded and rough. Energies are electronic, with no zero-point energy unless they say so. The slab is Ni64, with its lowest 32 atoms held, in a cell of 0.85 nm² by 22.5 Å, with a dipole correction. Its k-mesh is 2×2 shifted for structures and 3×3 shifted for energies, which are extrapolated from a Gaussian smearing of 0.2 eV. Each energy had a search for lower electronic states. rev-vdW-DF2's also tested for a magnet, and the other methods have spin only where it found one. Wavenumbers are with the slab held still, so by the reduced mass the stretch of a bond to one of its atoms is too low, by up to about half where that atom is much the lighter. Reactants and products are each at their lowest found, and apart, from runs that aren't among those timed here. Atoms count as bonded within 1.22 times the sum of their covalent radii plus 0.1 Å, and hollows of different stacking aren't told apart.", "search": "The learned potential PET-MAD began 18 scans and 40 guesses with the bonds half made, and refined the lowest, which it also tried at 24 other places. Another learned potential climbed from 32 copies of the lowest tops. DFT tried 4 of the lowest paths, and a lower one may exist. Moves between sites and conformers are taken to be faster than the step. One calculator jumped between all these structures, which is the likely cause of any warning on its trajectory's energy.", "known_errors": ["Against 15 barriers of small molecules on Ru, Rh, Ir and NiAl, derived from measurements (three are those of functionals that match molecular beams, one of them RPBE), the mean absolute error was 0.41 eV (46% of the mean size) in rev-vdW-DF2, 0.50 (55%) in r²SCAN+rVV10, 0.35 (39%) in optB88-vdW and 0.16 (18%) in RPBE. On average rev-vdW-DF2 put the 7 from the gas 0.56 eV (77%) too low, the 5 splittings on the surface 0.29 eV (31%) too low and the 3 recombinations 0.28 eV (22%) too high. In rev-vdW-DF2, 29 differences between them of over 0.2 eV (0.87 on average) were 58% off, and 86% had the right sign. So rev-vdW-DF2 missed our pass mark (0.2 eV and 25%, with differences under 50% off and 85% right in sign). RPBE met it. Trends between faces are barely tested. No measured case had a halogen, a precursor or a large ligand, or was on Mo or a silicide.", "A random 162 steps were searched again on PET-MAD alone, about three times as hard and from another seed. In rev-vdW-DF2 its top was over 0.1 eV lower (about 14% of a typical barrier) in 24, and that much higher in 11. Only 10 of the lower ones were converged saddles that lead to the products, and those were at most 0.5 eV lower.", "As a test of the program alone, VASP made r²SCAN+rVV10 single points on the same structures for 1099 steps of smaller fragments without spin. Its barriers differed from our DFT code's by a mean 0.004 eV (0.6% of their mean size), and by at most 0.03."], "outcome": "The top is a saddle that was converged on DFT's forces, with a negative curvature along its mode. DFT relaxations from its two sides gave the structures before and after it. Those could stop at 0.05 eV/Å, so either may be a shelf and no true minimum.", "top_above_the_reactants_eV": {"rev-vdW-DF2": 1.47, "r²SCAN+rVV10": 1.36, "optB88-vdW": 1.53, "RPBE": 1.48, "range": "0.17 eV, 12% of their mean size (0.17 eV without RPBE)"}, "reaction_energy_eV": {"rev-vdW-DF2": -0.08, "r²SCAN+rVV10": -0.16, "optB88-vdW": -0.02, "RPBE": -0.12, "range": "0.14 eV, of values near zero (0.14 eV without RPBE)", "signs": "too near zero to tell"}, "rates": {"about": "By transition-state theory, at kT/h over the highest in free energy of the top and the two sides, with no tunnelling, diffusion or count of equivalent paths. Where two fragments meet, a constant is per site, and is to be multiplied by both coverages. The adsorbate's atoms vibrate harmonically on a rigid slab, with imaginary modes and those under 50 cm⁻¹ raised to that, which understates the entropy of what is loosely bound.", "°C": [200, 300, 400], "forward": {"rev-vdW-DF2_zero_point_change_to_the_top_eV": -0.17, "rev-vdW-DF2_prefactor_over_the_top_at_300_°C_per_s": "1.8e+13", "log10_rate_constant_per_s": {"rev-vdW-DF2": [-0.7, 1.8, 3.6], "r²SCAN+rVV10": [0.5, 2.8, 4.5], "optB88-vdW": [-1.3, 1.3, 3.2], "RPBE": [-0.8, 1.7, 3.5], "range": [1.8, 1.5, 1.3], "range_without_RPBE": [1.8, 1.5, 1.3]}}, "backward": {"rev-vdW-DF2_zero_point_change_to_the_top_eV": -0.14, "rev-vdW-DF2_prefactor_over_the_top_at_300_°C_per_s": "5.7e+12", "log10_rate_constant_per_s": {"rev-vdW-DF2": [-2.3, 0.3, 2.2], "r²SCAN+rVV10": [-2.0, 0.6, 2.4], "optB88-vdW": [-2.3, 0.4, 2.2], "RPBE": [-2.9, -0.2, 1.8], "range": [0.9, 0.8, 0.6], "range_without_RPBE": [0.3, 0.3, 0.2]}}}, "in_rev-vdW-DF2": {"apart": {"CCHCHCHCHO*": "C to 3 Ni; C to 1 Ni (×4); O to 2 Ni", "O*": "O to 3 Ni", "CCHCHCHCO*": "C to 3 Ni (×2); C to 1 Ni (×2); C to 2 Ni; O to 1 Ni", "OH*": "O to 3 Ni"}, "along_the_path": {"before": {"eV_against_the_top_on_the_structures_mesh": -0.91, "parting_C8–H9_Å": 1.1, "forming_H9–O11_Å": 2.19, "bonded": "C to 3 Ni; C to 1 Ni (×4); O to 2 Ni; O to 3 Ni"}, "top": {"eV_against_the_top_on_the_structures_mesh": 0.0, "parting_C8–H9_Å": 1.42, "forming_H9–O11_Å": 1.26, "bonded": "C to 3 Ni; C to 1 Ni (×3); C to 2 Ni; O to 2 Ni (×2)"}, "after": {"eV_against_the_top_on_the_structures_mesh": -0.98, "parting_C8–H9_Å": 2.67, "forming_H9–O11_Å": 0.98, "bonded": "C to 3 Ni; C to 1 Ni (×3); C to 2 Ni; O to 1 Ni; O to 2 Ni"}}, "at_the_top": {"bonds_to_the_slab_Å": {"C1–Ni(s)": [1.81, 1.86, 1.91], "C2–Ni(s)": [2.1], "C4–Ni(s)": [2.07], "C6–Ni(s)": [2.16], "C8–Ni(s)": [1.99, 2.27], "O10–Ni(s)": [2.03, 2.1], "O11–Ni(s)": [1.87, 1.87]}, "own_bonds_Å": {"C1–C2": 1.4, "C2–C4": 1.48, "C4–C6": 1.41, "C6–C8": 1.45, "C8–O10": 1.33, "H9–O11": 1.26}, "bader_charge_e": -1.7, "bader_charges_e": {"C1": -0.43, "C2": -0.07, "C4": -0.08, "C6": -0.1, "C8": 0.34, "O10": -1.02, "O11": -0.94}, "work_function_eV": {"clean": 5.33, "with_it": 4.83}, "d_band_centre_of_the_bonded_atoms_when_clean_eV": -1.46, "moment_of_the_cell_μB": {"clean": 41.45, "with_it": 40.0}, "largest_move_of_a_slab_atom_Å": 0.24, "wavenumbers_cm-1": "1554i 116 163 204 244 283 309 323 348 366 375 434 466 497 530 562 667 716 798 880 939 1054 1144 1150 1158 1193 1275 1323 1352 1403 2997 3023 3040", "structure_Å": "C1 0.00 0.00 1.21; C2 1.15 0.12 2.01; H3 1.35 1.00 2.65; C4 1.94 -1.11 2.19; H5 1.40 -1.98 2.59; C6 3.35 -1.18 2.19; H7 3.85 -2.05 2.64; C8 4.20 -0.12 1.68; H9 3.85 1.26 1.72; O10 5.52 -0.29 1.71; O11 3.75 2.46 1.38; Ni(s) -0.02 -1.43 0.02; Ni(s) -1.23 0.74 0.11; Ni(s) 1.29 0.75 0.02; Ni(s) 2.50 -1.47 0.23; Ni(s) 5.03 -1.46 0.04; Ni(s) 3.72 0.72 -0.06; Ni(s) 6.24 0.71 0.10; Ni(s) 2.47 2.91 0.08; Ni(s) 5.01 2.92 0.08"}}, "run_times": ["a search for a fragment's poses with the learned potential PET-MAD (74 atoms): 570 s on 16 vCPUs (AMD EPYC).", "a search for a step's saddles with the learned potential PET-MAD (75 atoms): 1,312 s on 16 vCPUs (AMD EPYC).", "rev-vdW-DF2 search for a saddle and its ends in our DFT code, with the learned potential PET-MAD choosing the steps, 2 runs (75 atoms): 1,412 to 2,185 s each on 16 vCPUs (AMD EPYC, Intel Xeon).", "rev-vdW-DF2 relaxation of a slab in our DFT code (64 atoms): 78 s on 16 vCPUs (AMD EPYC).", "rev-vdW-DF2 single point on a slab in our DFT code, with a search for lower electronic states, 3 runs (64 to 75 atoms): 145 to 259 s each on 16 vCPUs (AMD EPYC, Intel Xeon).", "r²SCAN+rVV10 single point on a slab in our DFT code, with a search for lower electronic states, 2 runs (64 to 75 atoms): 467 to 550 s each on 16 vCPUs (AMD EPYC, Intel Xeon).", "optB88-vdW single point on a slab in our DFT code, with a search for lower electronic states, 2 runs (64 to 75 atoms): 158 to 254 s each on 16 vCPUs (AMD EPYC, Intel Xeon).", "RPBE single point on a slab in our DFT code, with a search for lower electronic states, 2 runs (64 to 75 atoms): 187 to 316 s each on 16 vCPUs (AMD EPYC, Intel Xeon).", "searches for saddles and their ends with a learned potential, and not DFT (75 atoms): 16 s on one shared H100.", "rev-vdW-DF2 force constants of an adsorbate by finite differences in our DFT code, 2 runs (75 atoms): 774 to 833 s each on 16 vCPUs (AMD EPYC, Intel Xeon)."]}